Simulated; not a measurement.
{"formula": "C18H14N4O2", "space_group": "P-1", "property": "spin–orbit splittings at the band edges", "method": {"name": "r²SCAN with spin–orbit coupling", "program": "dft", "known_error": "In our tests on 11 semiconductors with no atom heavier than tellurium, r²SCAN's split-off energies were typically 5% under the measured ones (in Carrier and Wei, arXiv:cond-mat/0403409), while its gaps are usually too narrow, and its spin splittings have had only one test against measurement (Sakano et al., arXiv:1205.3005)."}, "notes": ["The bands, and so the gap, were made self-consistent with spin–orbit coupling, with no atom moved.", "The crystal has an inversion, which with time reversal keeps every level twofold, so no band's spins are split.", "Coordinates of k are in the reciprocal axes of the conventional cell.", "The remaining notes are on the crystal's structure and ground state.", "In a crystal of molecules, the gap in r²SCAN+rVV10 was typically 35 to 45% narrower than by G₀W₀ in our tests."], "structure": {"cell": {"a": 5.165, "b": 6.779, "c": 10.759, "alpha": 96.97, "beta": 103.27, "gamma": 107.8}, "sites": [["C", "2i", 0.0214, 0.1526, 0.4226], ["C", "2i", 0.0571, 0.6817, 0.2342], ["C", "2i", 0.0654, 0.8403, 0.1635], ["C", "2i", 0.2121, 0.551, 0.2141], ["C", "2i", 0.2279, 0.8633, 0.0761], ["C", "2i", 0.2418, 0.9941, 0.5851], ["C", "2i", 0.2455, 0.3891, 0.2918], ["C", "2i", 0.2643, 0.1455, 0.5086], ["C", "2i", 0.3598, 0.5814, 0.1203], ["H", "2i", 0.0491, 0.0532, 0.8226], ["H", "2i", 0.0614, 0.3345, 0.694], ["H", "2i", 0.1538, 0.6661, 0.6868], ["H", "2i", 0.2516, 0.9932, 0.0246], ["H", "2i", 0.4305, 0.988, 0.6514], ["H", "2i", 0.4698, 0.2568, 0.5151], ["H", "2i", 0.4735, 0.4759, 0.1002], ["O", "2i", 0.4595, 0.339, 0.308], ["N", "2i", 0.0297, 0.304, 0.3434], ["N", "2i", 0.3692, 0.7338, 0.0524]], "relaxed_in": "r²SCAN+rVV10", "starting_structure": "a measured one from the Crystallography Open Database"}, "values": {"r²SCAN_gap_without_the_coupling_eV": 2.62, "r²SCAN_gap_with_the_coupling_eV": 2.62, "valence_top_at": "zone-boundary point k = (0, 0, 0.5)", "conduction_bottom_at": "zone-boundary point k = (0.5, 0, −0.5)", "valence_spin_splitting_meV": 0, "valence_spin_splitting_coefficient_α_eV_Å": 0, "conduction_spin_splitting_meV": 0, "conduction_spin_splitting_coefficient_α_eV_Å": 0}, "ground_state": {"method": "r²SCAN+rVV10", "program": "dft", "energy_above_hull_meV_per_atom": 203, "magnetic_order": "none"}, "notes_on_the_results": {"notes": ["Without the coupling, neither edge is a threefold level that lies clear of the other bands, so no split-off energy is given.", "The remaining notes are on the crystal's structure and ground state.", "Its volume ends 7% smaller than in the measured structure from which it began. The calculation leaves out thermal and zero-point expansion."]}, "run_times": {"this_property": ["r²SCAN single point, 2 runs (38 atoms): 10 s (32 k-points) and 15 s (126 k-points) on 16 vCPUs (Intel Xeon).", "r²SCAN single point with band energies, 3 runs (38 atoms, 32 k-points): from 7 s (bands at 52 k-points) to 39 s (bands at 112 k-points) on 16 vCPUs, summing to 54 s.", "r²SCAN+SOC single point with band energies (38 atoms, 32 k-points, with a search for the band edges over many further k-points): 21 s on 16 vCPUs (Intel Xeon).", "Together these used 27 vCPU-minutes."]}}